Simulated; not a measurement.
{"formula": "Y2S3", "space_group": "C2/c", "property": "band gap", "method": {"name": "HSE06, without phonons or spin–orbit coupling, but for the values that name the coupling", "program": "dft", "known_error": "In our tests on 150 semiconductors to which it gave 1 to 4 eV, HSE06 missed the measured gap by 0.3 eV on average, and was up to about 1 eV too narrow in ionic ones."}, "notes": ["Coordinates of k are in the reciprocal axes of the conventional cell."], "caution": "The crystal's structure or ground state is in some doubt; see the notes after the results.", "values": {"band_gap_eV": 2.67, "gap_type": "indirect", "valence_top_at": "Γ", "conduction_bottom_at": "zone-boundary point k = (0.5, 0.5, −0.5)", "least_direct_gap_eV": 2.71, "least_direct_gap_at": "zone-boundary point k = (0, 1, 0)", "band_gap_with_spin_orbit_eV": 2.66}, "measured": ["Measured on Y2S3 (monoclinic, P21/m): band gap 2.58 eV."], "structure": {"cell": {"a": 6.93, "b": 11.56, "c": 6.764, "beta": 109.7}, "sites": [["Y", "4e", 0, 0.2386, 0.25], ["Y", "4e", 0, 0.5872, 0.25], ["S", "4c", 0.25, 0.25, 0], ["S", "8f", 0.2258, 0.4106, 0.4964]], "relaxed_in": "r²SCAN+rVV10", "starting_structure": "a calculated one from the Alexandria database"}, "ground_state": {"method": "r²SCAN+rVV10", "program": "dft", "energy_above_hull_meV_per_atom": 45, "band_gap_eV": 2.11, "magnetic_order": "none"}, "notes_on_the_results": {"notes": ["The gap with spin–orbit coupling is HSE06's, less the 0.01 eV that the coupling takes from the gap in r²SCAN on this structure.", "The remaining notes are on the crystal's structure and ground state.", "The crystal lies 45 meV per atom above another structure of this formula, one from the Materials Project in space group Pnma.", "Another structure of this formula, a measured one (COD 4030479) in space group P2_1/m, lies 35 meV per atom below the crystal."]}, "run_times": {"this_property": ["HSE06 single point with band energies (10 atoms, 36 k-points, bands at 4 k-points): 27 s on 16 vCPUs (Intel Xeon).", "r²SCAN single point, 2 runs (10 atoms): 11 s (32 k-points) and 23 s (160 k-points) on 4 vCPUs (Intel Xeon).", "r²SCAN single point with band energies, 2 runs (10 atoms, 32 k-points): 14 s (bands at 18 k-points) and 19 s (bands at 68 k-points) on 4 vCPUs (Intel Xeon).", "r²SCAN+SOC single point with band energies (10 atoms, 32 k-points, with a search for the band edges over many further k-points): 18 s on 16 vCPUs (Intel Xeon).", "Together these used 16 vCPU-minutes.", "Of these, the runs added for a study of the band edges with spin–orbit coupling (methods run: r²SCAN, r²SCAN+SOC) used 9.3 vCPU-minutes.", "A calculation may also rest on runs that weren't added for it."]}}